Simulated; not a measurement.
{"property": "binding of a point defect to a dislocation", "host": "InP", "host_structure": "zinc-blende", "dislocation": "30° Shockley partial", "burgers_vector": "1/6⟨112⟩, 2.41 Å long", "line": "⟨110⟩", "glide_plane": "{111}", "core": "In core", "form": "glide set, with its core atoms paired along the line", "defect": "interstitial Li", "series": ["Interstitials at the 30° Shockley partial (In core) in InP, by defect", "Interstitial Li at the dislocations of InP, by dislocation"], "definition": "The defect's energy in the perfect crystal less that at its best place found at the core, each over the same cell without it, so that a positive value means attraction. The defect is defined by the atoms added and removed, and may take any shape. The main value has the Fermi level 65% of the way up each method's own gap, which is about as near to the middle as the clean cores stay neutral in HSE06, and on each side the charge that HSE06 makes stable there, among those found. The cores' own bands keep their filling.", "cell": "A periodic cell of 576 atoms, 16.7 Å long along the line, has two straight dislocations of opposite sign, joined by a ribbon of intrinsic stacking fault. Each lies 20 Å from the nearest other, and the cell was strained to cancel its mean stress, except along the line. The two cores are chemically unlike, and can carry opposite charges, which shifts each one's electrostatic potential. One dislocation takes the defect.", "method": "Plane-wave PAW DFT in our DFT code, at 0 K, with no vibrations or spin–orbit coupling. Every run has a cutoff of 330 eV (the middle of its fade, and below the program's default for many elements) and Gaussian smearing of 0.01 eV. r²SCAN relaxed the structures, at its own lattice. The values in HSE06 and a dielectric-dependent r²SCAN hybrid (10.3% exact exchange, which is 1/ε∞ in r²SCAN) are single points on those. Each supercell's energy follows our DFT code's search for lower electronic states, magnetic ones included. The reference is a perfect supercell of 576 atoms with the same length along the line. Forces are under 0.02 eV/Å, at the k-point (¼, ¼, ¼). Charged cells have Kumagai and Oba's correction, with r²SCAN's static permittivity (a mean of 12.7), and the two cells are aligned by the potential at the atoms farthest from the cores. A charge counts only where our own test finds its carriers bound to the defect, and not spread through the cell or along a core. A carrier that only a hybrid's own relaxation would trap is missed.", "search": "At the core the learned potential PET-MAD made 96 relaxations, from unlike hollows and other places and from random leaps. At each charge of the main search another learned potential relaxed 76 starts. In 120 more in all, the interstitial had changed places with a near atom. DFT relaxed 21 structures: the lowest of those, and at other charges its own lowest and some with a bond opened. The perfect crystal was searched likewise, with 5 in DFT.", "known_errors": "This kind of calculation missed its small check against measurements. In Si, r²SCAN binds neutral O 44% and neutral B 90% more strongly than measured, and neutral Au 53% more weakly, though measurements average over sites. A weaker check of sites, mostly against images of nitride alloys, passed with 9 of 10: in eight cases in GaN, AlN and diamond (four from one experiment) r²SCAN puts the solute on the observed side of the core, as its size alone would, and in GaN it picks the dislocation that gathers more Al, but not the one that gathers more Mg. Binding energies in other hosts, and the charge levels, are unchecked. In 15 repeats, a cell with 1.8 times the atoms changed r²SCAN's binding by 0.025 eV (3%) on average, and by up to 0.08 eV (20%) for a charged dopant in GaAs. In 5, a longer line changed it by 0.016 eV (1%) on average. In 29 random cases, two searches from different seeds, one twice as wide and neither with exchanges of atoms, gave main values within 0.05 eV in 25. For a vacancy and an interstitial in SiC they differed by 0.6 and 0.7 eV (19 and 66%). In 6 cases the energy at some charge differed by over 0.1 eV, so the other charges and the levels are less sure. On 67 bindings in 14 semiconductors, r²SCAN in VASP differed by 0.024 eV (2%) on average, and at most by 0.18 eV (43%), for Cu in InP. That leaves out five in which VASP ended in another spin state, and those in which it gave no value. In 58 tests of r²SCAN, PBEsol and RPBE on small cells, these settings gave forces within 0.5% of those at 600 eV with the default cores.", "doubts": ["A charged defect's binding here includes the electrostatic potential of a charged line, which depends on the distance to the other core, and in a real crystal on its screening."], "charge": {"at_the_core": 1, "in_the_perfect_crystal": 1}, "binding_energy_eV": {"r²SCAN": 0.36, "HSE06": 0.33, "dielectric-dependent r²SCAN hybrid": 0.35}, "agreement": "All find attraction. They span 0.03 eV, or 9% of their mean size.", "by_charge": {"+3": {"r²SCAN at the core": "4 P + 6 In at 2.50–3.08 Å, 0.0 μB, but not stable while the clean core is neutral, so the core itself may hold these carriers", "r²SCAN in the perfect crystal": "not calculated"}, "+2": {"r²SCAN at the core": "4 P + 3 In at 2.65–3.22 Å, 1.0 μB, but not stable while the clean core is neutral, so the core itself may hold these carriers", "r²SCAN in the perfect crystal": "not calculated"}, "+1": {"r²SCAN at the core": "4 P + 3 In at 2.59–3.14 Å, 0.0 μB", "r²SCAN in the perfect crystal": "4 P + 6 In at 2.54–3.05 Å, 0.0 μB", "binding_eV": {"r²SCAN": 0.36, "HSE06": 0.33}}, "0": {"r²SCAN at the core": "leaves electrons in a band", "r²SCAN in the perfect crystal": "leaves electrons in a band"}, "−1": {"r²SCAN at the core": "leaves electrons in a band", "r²SCAN in the perfect crystal": "leaves electrons in a band"}}, "charge_levels": {"about": "Transitions between the charges that count, in eV above the perfect crystal's valence edge, so with no shallow, hydrogen-like ones. HSE06 has only the charges that r²SCAN makes stable in or near its gap, at the core or in the crystal. The core's are given only within the window in which the clean core stays neutral, as judged by the clean array's bands and by opening a bond to trap two carriers.", "r²SCAN": {"crystal's_gap": 1.03, "in_the_perfect_crystal": "none found", "window": [0.56, 1.01], "at_the_core": "none found", "binding_eV_with_the_Fermi_level_at_the_window's_ends": [0.36, 0.36]}, "HSE06": {"crystal's_gap": 1.36, "in_the_perfect_crystal": "none found", "window": [0.83, 1.33], "at_the_core": "none found", "binding_eV_with_the_Fermi_level_at_the_window's_ends": [0.33, 0.33]}}, "by_place": {"about": "r²SCAN's binding at each unlike place that it relaxed, with the charge +1 there and in the perfect crystal.", "columns": ["x from the core's middle (Å)", "y", "the clean site's volume (% over the crystal's)", "nearest atoms", "binding (eV)"], "rows": [[1.0, 1.8, 2.1, "4 P + 3 In at 2.59–3.14 Å", 0.36], [-0.3, -0.7, 4.4, "4 P + 4 In at 2.69–3.30 Å", 0.34], [-2.2, 2.3, 0.1, "4 P + 5 In at 2.49–3.06 Å", 0.18], [0.1, 5.8, -1.7, "4 P + 6 In at 2.49–3.08 Å", -1.03]]}, "structures_in_r²SCAN": {"about": "Of the main states. Atoms are given in Å from the guest, with z along the line, and at the core y normal to {111}. The crystal's nearest neighbours are 2.56 Å apart. An interstitial's clean site is the six nearest atoms of the clean cell. A Löwdin charge depends on its basis, and suits only a comparison of the two places.", "clean_core": {"period_ang": 8.35, "in_8.35_ang_of_line": {"rings_of_3_4_5_or_7_atoms": {"5": 3}, "atoms_without_their_four_usual_neighbours": {"In bonded to 1 In and 3 P": 2}}, "shortest_and_longest_bonds_ang": {"In–P": [2.51, 2.65], "In–In": [2.8, 2.8]}, "least_and_greatest_bond_angle_deg": [89, 128]}, "at_the_core": {"ang_from_the_core's_middle": 2.1, "side": "the extra half-plane's (compressed)", "clean_site's_Voronoi_volume_percent_over_the_crystal's": 2.1, "electron's_potential_energy_at_the_clean_site_over_the_far_atoms'_eV": 0.31, "nearest_atoms": "4 P + 3 In at 2.59–3.14 Å", "host_atoms_that_moved_over_0.3_bonds": 0, "Lowdin_charge_e": 0.77, "moment_added_to_the_cell_muB": 0.0, "charge_correction_eV": 0.06, "atoms": ["Li 0.00 0.00 0.00", "P -0.94 1.41 1.96", "P -0.89 1.37 -2.14", "P 1.12 -2.04 1.50", "P 2.62 1.27 -0.29", "In 2.61 -1.32 -0.50", "In -1.00 -1.06 2.75", "In -2.17 2.28 -0.09", "In 1.49 2.22 1.85", "In -0.88 -1.08 -3.00", "In 1.50 2.20 -2.40", "P 1.39 -2.18 -2.58", "P -2.98 -2.09 -1.87", "In -4.29 -1.25 0.16", "P -3.21 -2.17 2.28", "In 2.49 -1.31 3.61"]}, "in_the_perfect_crystal": {"nearest_atoms": "4 P + 6 In at 2.54–3.05 Å", "host_atoms_that_moved_over_0.3_bonds": 0, "Lowdin_charge_e": 0.75, "moment_added_to_the_cell_muB": 0.0, "charge_correction_eV": 0.06, "atoms": ["Li 0.00 0.00 0.00", "P -1.20 0.84 2.07", "P -1.19 0.84 -2.08", "P 2.40 0.84 0.00", "P 0.00 -2.54 -0.01", "In 1.24 1.75 2.15", "In -2.48 1.75 0.00", "In -1.24 -1.76 2.14", "In 1.24 1.75 -2.15", "In -1.24 -1.76 -2.15", "In 2.49 -1.76 0.00"]}}, "run_times": ["r²SCAN relaxation of the host alone in the dipole's cell, with a search for lower electronic states, in our DFT code (576 atoms): 53 s on one H100.", "a search of a defect's sites and shapes, with the learned potential PET-MAD, 2 runs (576 atoms): 186 to 403 s each on 16 vCPUs (AMD EPYC).", "r²SCAN relaxation of the defect in the dipole's cell, with a search for lower electronic states, in our DFT code, 21 runs (577 atoms): 50 to 180 s each on one H100.", "relaxations with a learned potential, and not DFT, 12 runs (577 atoms): 6 to 22 s each on one shared H100.", "r²SCAN relaxation of the host after the guest has left, in the dipole's cell, with a search for lower electronic states, in our DFT code (576 atoms): 77 s on one H100.", "HSE06 single point of the defect in the dipole's cell, with a search for lower electronic states, in our DFT code, 3 runs (577 atoms): 121 to 127 s each on one H100.", "HSE06 single point of the host alone in the dipole's cell, with a search for lower electronic states, in our DFT code (576 atoms): 116 s on one H100.", "r²SCAN relaxation of carriers that the clean core traps, in the dipole's cell, with a search for lower electronic states, in our DFT code, 2 runs (576 atoms): 49 to 128 s each on one H200.", "HSE06 single point of carriers that the clean core traps, in the dipole's cell, with a search for lower electronic states, in our DFT code (576 atoms): 108 s on one H200.", "dielectric-dependent r²SCAN hybrid single point of the defect in the dipole's cell, with a search for lower electronic states, in our DFT code (577 atoms): 162 s on one H100.", "dielectric-dependent r²SCAN hybrid single point of the host alone in the dipole's cell, with a search for lower electronic states, in our DFT code (576 atoms): 146 s on one H200.", "r²SCAN relaxation of the host alone in the perfect supercell, with a search for lower electronic states, in our DFT code (576 atoms): 46 s on one H100.", "r²SCAN relaxation of the defect in the perfect supercell, with a search for lower electronic states, in our DFT code, 5 runs (577 atoms): 48 to 64 s each on one H200.", "HSE06 single point of the defect in the perfect supercell, with a search for lower electronic states, in our DFT code (577 atoms): 107 s on one H200.", "HSE06 single point of the host alone in the perfect supercell, with a search for lower electronic states, in our DFT code (576 atoms): 111 s on one H200.", "dielectric-dependent r²SCAN hybrid single point of the defect in the perfect supercell, with a search for lower electronic states, in our DFT code (577 atoms): 148 s on one H200.", "dielectric-dependent r²SCAN hybrid single point of the host alone in the perfect supercell, with a search for lower electronic states, in our DFT code (576 atoms): 148 s on one H200."]}